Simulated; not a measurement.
{"series": "dissociative adsorption, as the crystal changes (reaction: AsH₃(g) → AsH₂* + H*; face: (110); cover of the other sites: H; site: two bonded surface atoms)", "what_changes": "the crystal", "about": "These values are gathered from the members' own records, and the series may have further members that aren't given here. A pair of members is compared in the methods that have both. The methods disagree on it if two put it in opposite orders, each by more than any stated margin, and it's otherwise too close to tell if one is within that margin. Signs are counted likewise. A percentage is null where the mean size is within the margin. Agreement between methods doesn't show that they're right.", "quantities": [{"quantity": "the barrier from the lowest earlier minimum on the surface to the saddle, in eV", "methods_and_checks": ["Plane-wave PAW DFT on slabs in the DFT code, with no zero-point terms. A learned potential proposed the structures, r²SCAN+rVV10 converged them, and any other method is a single point on those. This sort of step missed our check against measurements. Against 3 measured activation energies of hydrides' and HCl's sticking on Si(001) and Ge(001), with zero-point terms added and the lowest of our mechanisms for each, r²SCAN+rVV10 was off by 0.33 eV on average (98% of their mean size), and too low in each. On the same structures the error was 0.26 eV (77%) in HSE06-D3(BJ), 0.21 eV (62%) in rev-vdW-DF2, 0.19 eV (57%) in RPBE. An apparent activation energy of sticking is only a rough measure of the saddle's energy from the gas. RPBE has no dispersion term, so can put a state that dispersion binds, as it does a large adsorbed molecule, far too high. The methods' agreement is therefore also counted without it. A value “on a cluster” is a hybrid's on the slab, corrected to the named method on a cluster that is cut from it, and so isn't independent of that hybrid's."], "members": [{"member": "Ge, at two bonded surface atoms (bare Ge and bare Ge)", "r²SCAN+rVV10": 0.66, "CCSD(T) on a cluster": 0.85, "HSE06-D3(BJ)": 0.75, "rev-vdW-DF2": 0.7, "RPBE": 0.69, "ωB97M-V on a cluster": 0.99}, {"member": "Si, at two bonded surface atoms (bare Si and bare Si)", "r²SCAN+rVV10": 0.48, "CCSD(T) on a cluster": 0.64, "HSE06-D3(BJ)": 0.52, "rev-vdW-DF2": 0.46, "RPBE": 0.44, "ωB97M-V on a cluster": 0.72}], "agreement": {"margin": 0.03, "all methods but CCSD(T) on a cluster and RPBE and ωB97M-V on a cluster": {"on_each_member's_sign": {"agree": 2, "disagree": 0}, "on_each_pair's_order": {"agree": 1, "disagree": 0}}, "all methods": {"on_each_member's_sign": {"agree": 2, "disagree": 0}, "on_each_pair's_order": {"agree": 1, "disagree": 0}}, "HSE06-D3(BJ) against r²SCAN+rVV10": {"on_each_member's_sign": {"agree": 2, "disagree": 0}, "on_each_pair's_order": {"agree": 1, "disagree": 0}, "mean_difference": 0.065, "mean_absolute_difference_as_percent_of_the_mean_size": 11.4, "mean_absolute_difference_in_changes_between_members_as_percent_of_their_mean_size": 27.8}, "rev-vdW-DF2 against r²SCAN+rVV10": {"on_each_member's_sign": {"agree": 2, "disagree": 0}, "on_each_pair's_order": {"agree": 1, "disagree": 0}, "mean_difference": 0.01, "mean_absolute_difference_as_percent_of_the_mean_size": 5.3, "mean_absolute_difference_in_changes_between_members_as_percent_of_their_mean_size": 33.3}, "CCSD(T) on a cluster against r²SCAN+rVV10": {"on_each_member's_sign": {"agree": 2, "disagree": 0}, "on_each_pair's_order": {"agree": 1, "disagree": 0}, "mean_difference": 0.175, "mean_absolute_difference_as_percent_of_the_mean_size": 30.7, "mean_absolute_difference_in_changes_between_members_as_percent_of_their_mean_size": 16.7}, "RPBE against r²SCAN+rVV10": {"on_each_member's_sign": {"agree": 2, "disagree": 0}, "on_each_pair's_order": {"agree": 1, "disagree": 0}, "mean_difference": -0.005, "mean_absolute_difference_as_percent_of_the_mean_size": 6.1, "mean_absolute_difference_in_changes_between_members_as_percent_of_their_mean_size": 38.9}, "ωB97M-V on a cluster against r²SCAN+rVV10": {"on_each_member's_sign": {"agree": 2, "disagree": 0}, "on_each_pair's_order": {"agree": 1, "disagree": 0}, "mean_difference": 0.285, "mean_absolute_difference_as_percent_of_the_mean_size": 50.0, "mean_absolute_difference_in_changes_between_members_as_percent_of_their_mean_size": 50.0}}}, {"quantity": "the largest rise on the whole way from the reactants to the products, any desorption included, in eV", "methods_and_checks": ["Plane-wave PAW DFT on slabs in the DFT code, with no zero-point terms. A learned potential proposed the structures, r²SCAN+rVV10 converged them, and any other method is a single point on those. This sort of step missed our check against measurements. Against 3 measured activation energies of hydrides' and HCl's sticking on Si(001) and Ge(001), with zero-point terms added and the lowest of our mechanisms for each, r²SCAN+rVV10 was off by 0.33 eV on average (98% of their mean size), and too low in each. On the same structures the error was 0.26 eV (77%) in HSE06-D3(BJ), 0.21 eV (62%) in rev-vdW-DF2, 0.19 eV (57%) in RPBE. An apparent activation energy of sticking is only a rough measure of the saddle's energy from the gas. RPBE has no dispersion term, so can put a state that dispersion binds, as it does a large adsorbed molecule, far too high. The methods' agreement is therefore also counted without it. A value “on a cluster” is a hybrid's on the slab, corrected to the named method on a cluster that is cut from it, and so isn't independent of that hybrid's."], "members": [{"member": "Ge, at two bonded surface atoms (bare Ge and bare Ge)", "r²SCAN+rVV10": 0.66, "CCSD(T) on a cluster": 0.85, "HSE06-D3(BJ)": 0.75, "rev-vdW-DF2": 0.7, "RPBE": 0.69, "ωB97M-V on a cluster": 0.99}, {"member": "Si, at two bonded surface atoms (bare Si and bare Si)", "r²SCAN+rVV10": 0.48, "CCSD(T) on a cluster": 0.64, "HSE06-D3(BJ)": 0.52, "rev-vdW-DF2": 0.46, "RPBE": 0.44, "ωB97M-V on a cluster": 0.72}], "agreement": {"margin": 0.03, "all methods but CCSD(T) on a cluster and RPBE and ωB97M-V on a cluster": {"on_each_member's_sign": {"agree": 2, "disagree": 0}, "on_each_pair's_order": {"agree": 1, "disagree": 0}}, "all methods": {"on_each_member's_sign": {"agree": 2, "disagree": 0}, "on_each_pair's_order": {"agree": 1, "disagree": 0}}, "HSE06-D3(BJ) against r²SCAN+rVV10": {"on_each_member's_sign": {"agree": 2, "disagree": 0}, "on_each_pair's_order": {"agree": 1, "disagree": 0}, "mean_difference": 0.065, "mean_absolute_difference_as_percent_of_the_mean_size": 11.4, "mean_absolute_difference_in_changes_between_members_as_percent_of_their_mean_size": 27.8}, "rev-vdW-DF2 against r²SCAN+rVV10": {"on_each_member's_sign": {"agree": 2, "disagree": 0}, "on_each_pair's_order": {"agree": 1, "disagree": 0}, "mean_difference": 0.01, "mean_absolute_difference_as_percent_of_the_mean_size": 5.3, "mean_absolute_difference_in_changes_between_members_as_percent_of_their_mean_size": 33.3}, "CCSD(T) on a cluster against r²SCAN+rVV10": {"on_each_member's_sign": {"agree": 2, "disagree": 0}, "on_each_pair's_order": {"agree": 1, "disagree": 0}, "mean_difference": 0.175, "mean_absolute_difference_as_percent_of_the_mean_size": 30.7, "mean_absolute_difference_in_changes_between_members_as_percent_of_their_mean_size": 16.7}, "RPBE against r²SCAN+rVV10": {"on_each_member's_sign": {"agree": 2, "disagree": 0}, "on_each_pair's_order": {"agree": 1, "disagree": 0}, "mean_difference": -0.005, "mean_absolute_difference_as_percent_of_the_mean_size": 6.1, "mean_absolute_difference_in_changes_between_members_as_percent_of_their_mean_size": 38.9}, "ωB97M-V on a cluster against r²SCAN+rVV10": {"on_each_member's_sign": {"agree": 2, "disagree": 0}, "on_each_pair's_order": {"agree": 1, "disagree": 0}, "mean_difference": 0.285, "mean_absolute_difference_as_percent_of_the_mean_size": 50.0, "mean_absolute_difference_in_changes_between_members_as_percent_of_their_mean_size": 50.0}}}, {"quantity": "the saddle's energy from the gas, in eV", "methods_and_checks": ["Plane-wave PAW DFT on slabs in the DFT code, with no zero-point terms. A learned potential proposed the structures, r²SCAN+rVV10 converged them, and any other method is a single point on those. This sort of step missed our check against measurements. Against 3 measured activation energies of hydrides' and HCl's sticking on Si(001) and Ge(001), with zero-point terms added and the lowest of our mechanisms for each, r²SCAN+rVV10 was off by 0.33 eV on average (98% of their mean size), and too low in each. On the same structures the error was 0.26 eV (77%) in HSE06-D3(BJ), 0.21 eV (62%) in rev-vdW-DF2, 0.19 eV (57%) in RPBE. An apparent activation energy of sticking is only a rough measure of the saddle's energy from the gas. RPBE has no dispersion term, so can put a state that dispersion binds, as it does a large adsorbed molecule, far too high. The methods' agreement is therefore also counted without it. A value “on a cluster” is a hybrid's on the slab, corrected to the named method on a cluster that is cut from it, and so isn't independent of that hybrid's."], "members": [{"member": "Ge, at two bonded surface atoms (bare Ge and bare Ge)", "r²SCAN+rVV10": 0.0, "CCSD(T) on a cluster": 0.12, "HSE06-D3(BJ)": -0.1, "rev-vdW-DF2": 0.23, "RPBE": 0.71, "ωB97M-V on a cluster": 0.24}, {"member": "Si, at two bonded surface atoms (bare Si and bare Si)", "r²SCAN+rVV10": -0.35, "CCSD(T) on a cluster": -0.2, "HSE06-D3(BJ)": -0.49, "rev-vdW-DF2": -0.23, "RPBE": 0.25, "ωB97M-V on a cluster": -0.16}], "agreement": {"margin": 0.03, "all methods but CCSD(T) on a cluster and RPBE and ωB97M-V on a cluster": {"on_each_member's_sign": {"agree": 1, "disagree": 1}, "on_each_pair's_order": {"agree": 1, "disagree": 0}}, "all methods": {"on_each_member's_sign": {"agree": 0, "disagree": 2}, "on_each_pair's_order": {"agree": 1, "disagree": 0}}, "HSE06-D3(BJ) against r²SCAN+rVV10": {"on_each_member's_sign": {"agree": 1, "disagree": 0, "too_close_to_tell": 1}, "on_each_pair's_order": {"agree": 1, "disagree": 0}, "mean_difference": -0.12, "mean_absolute_difference_as_percent_of_the_mean_size": 68.6, "mean_absolute_difference_in_changes_between_members_as_percent_of_their_mean_size": 11.4}, "rev-vdW-DF2 against r²SCAN+rVV10": {"on_each_member's_sign": {"agree": 1, "disagree": 0, "too_close_to_tell": 1}, "on_each_pair's_order": {"agree": 1, "disagree": 0}, "mean_difference": 0.175, "mean_absolute_difference_as_percent_of_the_mean_size": 100.0, "mean_absolute_difference_in_changes_between_members_as_percent_of_their_mean_size": 31.4}, "CCSD(T) on a cluster against r²SCAN+rVV10": {"on_each_member's_sign": {"agree": 1, "disagree": 0, "too_close_to_tell": 1}, "on_each_pair's_order": {"agree": 1, "disagree": 0}, "mean_difference": 0.135, "mean_absolute_difference_as_percent_of_the_mean_size": 77.1, "mean_absolute_difference_in_changes_between_members_as_percent_of_their_mean_size": 8.6}, "RPBE against r²SCAN+rVV10": {"on_each_member's_sign": {"agree": 0, "disagree": 1, "too_close_to_tell": 1}, "on_each_pair's_order": {"agree": 1, "disagree": 0}, "mean_difference": 0.655, "mean_absolute_difference_as_percent_of_the_mean_size": 374.3, "mean_absolute_difference_in_changes_between_members_as_percent_of_their_mean_size": 31.4}, "ωB97M-V on a cluster against r²SCAN+rVV10": {"on_each_member's_sign": {"agree": 1, "disagree": 0, "too_close_to_tell": 1}, "on_each_pair's_order": {"agree": 1, "disagree": 0}, "mean_difference": 0.215, "mean_absolute_difference_as_percent_of_the_mean_size": 122.9, "mean_absolute_difference_in_changes_between_members_as_percent_of_their_mean_size": 14.3}}}, {"quantity": "the adsorption energy, in eV", "methods_and_checks": ["Plane-wave PAW DFT on slabs in the DFT code, with no zero-point terms. A learned potential proposed the structures, r²SCAN+rVV10 converged them, and any other method is a single point on those. This sort of step missed our check against measurements. Against 3 measured activation energies of hydrides' and HCl's sticking on Si(001) and Ge(001), with zero-point terms added and the lowest of our mechanisms for each, r²SCAN+rVV10 was off by 0.33 eV on average (98% of their mean size), and too low in each. On the same structures the error was 0.26 eV (77%) in HSE06-D3(BJ), 0.21 eV (62%) in rev-vdW-DF2, 0.19 eV (57%) in RPBE. An apparent activation energy of sticking is only a rough measure of the saddle's energy from the gas. RPBE has no dispersion term, so can put a state that dispersion binds, as it does a large adsorbed molecule, far too high. The methods' agreement is therefore also counted without it. A value “on a cluster” is a hybrid's on the slab, corrected to the named method on a cluster that is cut from it, and so isn't independent of that hybrid's."], "members": [{"member": "Ge, at two bonded surface atoms (bare Ge and bare Ge)", "r²SCAN+rVV10": -0.66, "CCSD(T) on a cluster": -0.73, "HSE06-D3(BJ)": -0.84, "rev-vdW-DF2": -0.48, "RPBE": 0.02, "ωB97M-V on a cluster": -0.75}, {"member": "Si, at two bonded surface atoms (bare Si and bare Si)", "r²SCAN+rVV10": -0.83, "CCSD(T) on a cluster": -0.83, "HSE06-D3(BJ)": -1.01, "rev-vdW-DF2": -0.68, "RPBE": -0.19, "ωB97M-V on a cluster": -0.88}], "agreement": {"margin": 0.03, "all methods but CCSD(T) on a cluster and RPBE and ωB97M-V on a cluster": {"on_each_member's_sign": {"agree": 2, "disagree": 0}, "on_each_pair's_order": {"agree": 1, "disagree": 0}}, "all methods": {"on_each_member's_sign": {"agree": 1, "disagree": 0, "too_close_to_tell": 1}, "on_each_pair's_order": {"agree": 1, "disagree": 0}}, "HSE06-D3(BJ) against r²SCAN+rVV10": {"on_each_member's_sign": {"agree": 2, "disagree": 0}, "on_each_pair's_order": {"agree": 1, "disagree": 0}, "mean_difference": -0.18, "mean_absolute_difference_as_percent_of_the_mean_size": 24.2, "mean_absolute_difference_in_changes_between_members_as_percent_of_their_mean_size": 0.0}, "rev-vdW-DF2 against r²SCAN+rVV10": {"on_each_member's_sign": {"agree": 2, "disagree": 0}, "on_each_pair's_order": {"agree": 1, "disagree": 0}, "mean_difference": 0.165, "mean_absolute_difference_as_percent_of_the_mean_size": 22.1, "mean_absolute_difference_in_changes_between_members_as_percent_of_their_mean_size": 17.6}, "CCSD(T) on a cluster against r²SCAN+rVV10": {"on_each_member's_sign": {"agree": 2, "disagree": 0}, "on_each_pair's_order": {"agree": 1, "disagree": 0}, "mean_difference": -0.035, "mean_absolute_difference_as_percent_of_the_mean_size": 4.7, "mean_absolute_difference_in_changes_between_members_as_percent_of_their_mean_size": 41.2}, "RPBE against r²SCAN+rVV10": {"on_each_member's_sign": {"agree": 1, "disagree": 0, "too_close_to_tell": 1}, "on_each_pair's_order": {"agree": 1, "disagree": 0}, "mean_difference": 0.66, "mean_absolute_difference_as_percent_of_the_mean_size": 88.6, "mean_absolute_difference_in_changes_between_members_as_percent_of_their_mean_size": 23.5}, "ωB97M-V on a cluster against r²SCAN+rVV10": {"on_each_member's_sign": {"agree": 2, "disagree": 0}, "on_each_pair's_order": {"agree": 1, "disagree": 0}, "mean_difference": -0.07, "mean_absolute_difference_as_percent_of_the_mean_size": 9.4, "mean_absolute_difference_in_changes_between_members_as_percent_of_their_mean_size": 23.5}}}, {"quantity": "the reaction energy, in eV", "methods_and_checks": ["Plane-wave PAW DFT on slabs in the DFT code, with no zero-point terms. A learned potential proposed the structures, r²SCAN+rVV10 converged them, and any other method is a single point on those. This sort of step missed our check against measurements. Against 3 measured activation energies of hydrides' and HCl's sticking on Si(001) and Ge(001), with zero-point terms added and the lowest of our mechanisms for each, r²SCAN+rVV10 was off by 0.33 eV on average (98% of their mean size), and too low in each. On the same structures the error was 0.26 eV (77%) in HSE06-D3(BJ), 0.21 eV (62%) in rev-vdW-DF2, 0.19 eV (57%) in RPBE. An apparent activation energy of sticking is only a rough measure of the saddle's energy from the gas. RPBE has no dispersion term, so can put a state that dispersion binds, as it does a large adsorbed molecule, far too high. The methods' agreement is therefore also counted without it. A value “on a cluster” is a hybrid's on the slab, corrected to the named method on a cluster that is cut from it, and so isn't independent of that hybrid's."], "members": [{"member": "Ge, at two bonded surface atoms (bare Ge and bare Ge)", "r²SCAN+rVV10": -1.88, "HSE06-D3(BJ)": -2.02, "rev-vdW-DF2": -1.47, "RPBE": -1.01}, {"member": "Si, at two bonded surface atoms (bare Si and bare Si)", "r²SCAN+rVV10": -2.64, "HSE06-D3(BJ)": -2.73, "rev-vdW-DF2": -2.4, "RPBE": -1.91}], "agreement": {"margin": 0.03, "all methods but RPBE": {"on_each_member's_sign": {"agree": 2, "disagree": 0}, "on_each_pair's_order": {"agree": 1, "disagree": 0}}, "all methods": {"on_each_member's_sign": {"agree": 2, "disagree": 0}, "on_each_pair's_order": {"agree": 1, "disagree": 0}}, "HSE06-D3(BJ) against r²SCAN+rVV10": {"on_each_member's_sign": {"agree": 2, "disagree": 0}, "on_each_pair's_order": {"agree": 1, "disagree": 0}, "mean_difference": -0.115, "mean_absolute_difference_as_percent_of_the_mean_size": 5.1, "mean_absolute_difference_in_changes_between_members_as_percent_of_their_mean_size": 6.6}, "rev-vdW-DF2 against r²SCAN+rVV10": {"on_each_member's_sign": {"agree": 2, "disagree": 0}, "on_each_pair's_order": {"agree": 1, "disagree": 0}, "mean_difference": 0.325, "mean_absolute_difference_as_percent_of_the_mean_size": 14.4, "mean_absolute_difference_in_changes_between_members_as_percent_of_their_mean_size": 22.4}, "RPBE against r²SCAN+rVV10": {"on_each_member's_sign": {"agree": 2, "disagree": 0}, "on_each_pair's_order": {"agree": 1, "disagree": 0}, "mean_difference": 0.8, "mean_absolute_difference_as_percent_of_the_mean_size": 35.4, "mean_absolute_difference_in_changes_between_members_as_percent_of_their_mean_size": 18.4}}}]}